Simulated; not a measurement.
{"formula": "HfTi7N8", "space_group": "Fm-3m", "property": "lattice thermal conductivity", "of": {"temperature_K": 300}, "method": {"name": "the phonons' Boltzmann equation with three-phonon, four-phonon and isotope scattering but none by electrons, and wave-like tunnelling between branches, on forces from r²SCAN", "program": "The DFT code, phono3py 4.13 and FourPhonon 1.3, with our own scripts for the force constants", "known_error": "In our test on six metals, against the lattice's part in published calculations that have the electrons' scattering, three came within 15% and three were about 2 to 4 times too high, and four carbides and nitrides that we checked for their high values were 4 to 9 times too high."}, "notes": ["The conductivity is the ordered model's. Scattering by disorder is left out, so the disordered alloy's may be several times lower, above all where it mixes unlike masses.", "The conductivity is a mean over directions, for the perfect lattice as it is at 0 K, whether or not that survives to this temperature.", "The force constants were fitted to the forces in 40 randomly displaced supercells, without the long-range forces of Born charges, which need a gap.", "In r²SCAN the crystal has no gap, or one of under 0.1 eV. Heat that electrons carry, which is most of a good metal's, is left out, and so is their scattering of phonons. In our test, InAs, InSb and black phosphorus, whose calculated gaps are under 0.1 eV, came within 13% of their measured conductivities. Cu, TiC and θ-TaN came within 15% of the lattice's part in published calculations that have that scattering, but W was 4 times as high. Al was about 2 to 3.5 times as high as published even without it. TiN, HfN, TaC and NbC, which were checked for their high values, were 4 to 9 times as high as published lattice parts.", "The strongest bonds set the cubic forces' share, which says little of a loosely held atom.", "The carriers' medians are weighted by the heat that each mode carries, and that of the free path needn't be the product of the other two. These medians follow whichever modes still carry the heat, so more scattering can raise them.", "Branches are counted from the lowest at each wavevector.", "The phonons' mesh has 343 wavevectors, and a listed mode's share of the heat is that of all its equivalent wavevectors together. The modes nearest Γ also stand for the longer waves that the mesh misses, so their shares, and those of the lowest frequencies, depend on the mesh.", "Tunnelling between branches is in the conductivity, and is left out of the shares of the heat and of the medians. Tunnelling isn't calculated again for any figure in grains, with one isotope or without four-phonon scattering.", "The grains' walls are taken to scatter every phonon.", "This cell is nearly made up of copies of a smaller one, whose branches it folds together, so tunnelling's share isn't settled. In our test, on structures that a learned potential relaxed and with its forces, practically pure MgO, Si and AlN in cells of 16 to 64 atoms got 11 to 25% less conductivity than in their own cells, and up to 22% of it counted as tunnelling, against under 1%.", "The heat capacity and the diffusivity too are the vibrations' alone.", "The supercells' electrons are smeared by 0.2 eV, which weakens any anomaly that comes from the Fermi surface.", "Wavevectors q are in the reciprocal axes of the conventional cell.", "The values leave out spin–orbit coupling."], "caution": "Some of these results are doubtful; see the notes after them.", "values": {"conductivity_W_per_m_K": 19, "isotopically_pure_conductivity_W_per_m_K": 20, "conductivity_in_100_nm_grains_W_per_m_K": 9.8, "lattice_thermal_diffusivity_mm2_per_s": 6.0, "isochoric_heat_capacity_MJ_per_m3_K": 3.17, "heat_carriers": {"median_free_path_nm": 67, "median_speed_km_per_s": 4.4, "median_lifetime_ps": 18, "percent_of_heat_capacity_that_carries_half_the_heat": 0.76}, "frequency_below_which_heat_is_carried_cm-1": {"50%": 99, "90%": 207}, "percent_of_heat_by_frequency_cm-1": {"0 to 75": 20, "75 to 100": 30, "100 to 125": 13, "125 to 150": 7, "150 to 175": 5, "175 to 200": 12, "200 to 225": 8, "over 225": 5}, "percent_of_heat_by_branch": {"1": 27, "2": 17, "3": 26, "4": 1, "5": 2, "6": 2, "7 to 48": 25}, "modes_that_carry_the_most_heat": [{"branch": 3, "at": "q = (1/7, 1/7, 1/7)", "equivalent_wavevectors": 8, "frequency_cm-1": 78, "speed_km_per_s": 7.8, "lifetime_ps": 48, "percent_of_heat": 17.2}, {"branch": 1, "at": "q = (2/7, 0, 0)", "equivalent_wavevectors": 6, "frequency_cm-1": 56, "speed_km_per_s": 4.8, "lifetime_ps": 89, "percent_of_heat": 8.5}, {"branch": 2, "at": "q = (2/7, 0, 0)", "equivalent_wavevectors": 6, "frequency_cm-1": 56, "speed_km_per_s": 4.8, "lifetime_ps": 89, "percent_of_heat": 8.5}, {"branch": 1, "at": "q = (2/7, 2/7, 0)", "equivalent_wavevectors": 12, "frequency_cm-1": 78, "speed_km_per_s": 4.4, "lifetime_ps": 44, "percent_of_heat": 6.0}, {"branch": 1, "at": "q = (4/7, 2/7, 0)", "equivalent_wavevectors": 24, "frequency_cm-1": 113, "speed_km_per_s": 3.1, "lifetime_ps": 31, "percent_of_heat": 3.4}, {"branch": 1, "at": "q = (3/7, 1/7, 1/7)", "equivalent_wavevectors": 24, "frequency_cm-1": 92, "speed_km_per_s": 4.2, "lifetime_ps": 13, "percent_of_heat": 3.0}, {"branch": 3, "at": "q = (2/7, 2/7, 0)", "equivalent_wavevectors": 12, "frequency_cm-1": 122, "speed_km_per_s": 5.6, "lifetime_ps": 13, "percent_of_heat": 2.8}, {"branch": 3, "at": "q = (3/7, 1/7, 1/7)", "equivalent_wavevectors": 24, "frequency_cm-1": 135, "speed_km_per_s": 3.8, "lifetime_ps": 13, "percent_of_heat": 2.4}], "heat_capacity_weighted_anharmonic_linewidth_percent_of_frequency": 1.4, "cubic_forces_at_classical_thermal_displacements_percent_of_harmonic": 14, "four_phonon_percent_of_heat_carrying_phonons_scattering": 11, "tunnelling_percent_of_conductivity": null}, "structure": {"cell": {"a": 8.554}, "sites": [["Hf", "4a", 0, 0, 0], ["Ti", "4b", 0.5, 0.5, 0.5], ["Ti", "24d", 0, 0.25, 0.25], ["N", "8c", 0.25, 0.25, 0.25], ["N", "24e", 0.254, 0, 0]], "relaxed_in": "r²SCAN", "starting_structure": "an ordered model of a disordered alloy, made by putting other elements into a structure from the Materials Project or the Crystallography Open Database and relaxing it with the learned potential PET-OMat"}, "ground_state": {"method": "r²SCAN", "program": "dft", "energy_above_hull_meV_per_atom": 19, "magnetic_order": "none"}, "notes_on_the_results": {"notes": ["Its phonons live so long that scattering by electrons, which is left out, may well dominate. So the conductivity may be several times too high, and fall too fast with temperature.", "The conductivity would be 18% higher without four-phonon scattering, and unchanged in the relaxation-time approximation.", "Our own correction for the longest sound waves, which phono3py's mesh samples poorly, gives 17% of the conductivity.", "A separate calculation of its harmonic spectrum, by frozen waves, found no imaginary mode at its own wavevectors."]}, "run_times": {"this_property": ["Drawing of randomly displaced supercells: 1 s on 4 vCPUs (Intel Xeon).", "r²SCAN single point, 44 runs: from 21 s (48 atoms, 36 k-points) to 1.9 min (80 atoms, 4×4×4 k-mesh) on 16 vCPUs (AMD EPYC), summing to 33 min.", "phono3py and FourPhonon, phonon Boltzmann transport with three-phonon scattering and randomly sampled four-phonon processes, after a fit of force constants to given forces (16 atoms, 343 three-phonon q-points): 37 s on 16 vCPUs (Intel Xeon).", "Together these used 8.9 vCPU-hours."]}}